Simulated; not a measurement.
{"series": "Competing phases: rutile TiO₂ with 1 Al for Ti and 1 M for Ti in 16 formula units, in the lowest arrangement found, stress-free", "what_changes": "M", "about": "These values are gathered from the members' own records, and the series may have further members that aren't given here. A pair of members is compared in the methods that have both. The methods disagree on it if two put it in opposite orders, each by more than any stated margin, and it's otherwise too close to tell if one is within that margin. Signs are counted likewise. A percentage is null where the mean size is within the margin. Agreement between methods doesn't show that they're right.", "quantities": [{"quantity": "the anatase phase's energy over the rutile one's, in meV per formula unit", "methods_and_checks": ["DFT in VASP at 0 K, in small ordered cells, from structures that the learned potential PET-MAD proposed. Each functional has its own relaxations, but for HSE06, which is on the r²SCAN+rVV10 structures. Of the checks against measurements that bear on such cells, r²SCAN+rVV10 passed none and missed 1, as the members' records say. A doped cell is one arrangement in one shape of cell, either of which can decide the sign of a change. Every method here puts undoped anatase, brookite and α-PbO₂-type TiO₂ below rutile, though all three are measured to lie above it."], "members": [{"member": "P", "r²SCAN+rVV10": 8.6, "PBEsol": -43.3, "LDA": -21.0, "HSE06": -71.0}, {"member": "Sb", "r²SCAN+rVV10": 35.7, "PBEsol": -24.8, "LDA": 5.8, "HSE06": -50.9}, {"member": "Ta", "r²SCAN+rVV10": 12.4, "PBEsol": -46.6, "LDA": -17.2, "HSE06": -77.4}, {"member": "V", "r²SCAN+rVV10": 18.0, "PBEsol": -37.5, "LDA": -11.7, "HSE06": -64.6}], "agreement": {"margin": 1.5, "all methods": {"on_each_member's_sign": {"agree": 0, "disagree": 4}, "on_each_pair's_order": {"agree": 5, "disagree": 1}}, "PBEsol against r²SCAN+rVV10": {"on_each_member's_sign": {"agree": 0, "disagree": 4}, "on_each_pair's_order": {"agree": 5, "disagree": 1}, "mean_difference": -56.7, "mean_absolute_difference_as_percent_of_the_mean_size": 303.7, "mean_absolute_difference_in_changes_between_members_as_percent_of_their_mean_size": 33.7}, "LDA against r²SCAN+rVV10": {"on_each_member's_sign": {"agree": 1, "disagree": 3}, "on_each_pair's_order": {"agree": 6, "disagree": 0}, "mean_difference": -29.7, "mean_absolute_difference_as_percent_of_the_mean_size": 159.0, "mean_absolute_difference_in_changes_between_members_as_percent_of_their_mean_size": 1.2}, "HSE06 against r²SCAN+rVV10": {"on_each_member's_sign": {"agree": 0, "disagree": 4}, "on_each_pair's_order": {"agree": 5, "disagree": 1}, "mean_difference": -84.7, "mean_absolute_difference_as_percent_of_the_mean_size": 453.3, "mean_absolute_difference_in_changes_between_members_as_percent_of_their_mean_size": 39.8}}}, {"quantity": "the α-PbO₂-type phase's energy over the rutile one's, in meV per formula unit", "methods_and_checks": ["DFT in VASP at 0 K, in small ordered cells, from structures that the learned potential PET-MAD proposed. Each functional has its own relaxations, but for HSE06, which is on the r²SCAN+rVV10 structures. Of the checks against measurements that bear on such cells, r²SCAN+rVV10 passed none and missed 1, as the members' records say. A doped cell is one arrangement in one shape of cell, either of which can decide the sign of a change. Every method here puts undoped anatase, brookite and α-PbO₂-type TiO₂ below rutile, though all three are measured to lie above it."], "members": [{"member": "P", "r²SCAN+rVV10": -5.5, "PBEsol": -9.0, "LDA": -39.7, "HSE06": 31.3}, {"member": "Sb", "r²SCAN+rVV10": -8.5, "PBEsol": -6.3, "LDA": -12.2, "HSE06": 11.3}, {"member": "Ta", "r²SCAN+rVV10": -18.3, "PBEsol": -15.5, "LDA": -21.9, "HSE06": -0.8}, {"member": "V", "r²SCAN+rVV10": -28.1, "PBEsol": -21.9, "LDA": -30.2, "HSE06": -7.8}], "agreement": {"margin": 1.5, "all methods": {"on_each_member's_sign": {"agree": 1, "disagree": 2, "too_close_to_tell": 1}, "on_each_pair's_order": {"agree": 3, "disagree": 3}}, "PBEsol against r²SCAN+rVV10": {"on_each_member's_sign": {"agree": 4, "disagree": 0}, "on_each_pair's_order": {"agree": 5, "disagree": 1}, "mean_difference": 1.93, "mean_absolute_difference_as_percent_of_the_mean_size": 24.3, "mean_absolute_difference_in_changes_between_members_as_percent_of_their_mean_size": 38.3}, "LDA against r²SCAN+rVV10": {"on_each_member's_sign": {"agree": 4, "disagree": 0}, "on_each_pair's_order": {"agree": 3, "disagree": 3}, "mean_difference": -10.9, "mean_absolute_difference_as_percent_of_the_mean_size": 72.2, "mean_absolute_difference_in_changes_between_members_as_percent_of_their_mean_size": 124.2}, "HSE06 against r²SCAN+rVV10": {"on_each_member's_sign": {"agree": 1, "disagree": 2, "too_close_to_tell": 1}, "on_each_pair's_order": {"agree": 6, "disagree": 0}, "mean_difference": 23.6, "mean_absolute_difference_as_percent_of_the_mean_size": 156.3, "mean_absolute_difference_in_changes_between_members_as_percent_of_their_mean_size": 75.3}}}, {"quantity": "the brookite phase's energy over the rutile one's, in meV per formula unit", "methods_and_checks": ["DFT in VASP at 0 K, in small ordered cells, from structures that the learned potential PET-MAD proposed. Each functional has its own relaxations, but for HSE06, which is on the r²SCAN+rVV10 structures. Of the checks against measurements that bear on such cells, r²SCAN+rVV10 passed none and missed 1, as the members' records say. A doped cell is one arrangement in one shape of cell, either of which can decide the sign of a change. Every method here puts undoped anatase, brookite and α-PbO₂-type TiO₂ below rutile, though all three are measured to lie above it."], "members": [{"member": "P", "r²SCAN+rVV10": 4.5, "PBEsol": -28.2, "LDA": -42.0, "HSE06": -2.0}, {"member": "Sb", "r²SCAN+rVV10": 10.0, "PBEsol": -16.2, "LDA": -5.3, "HSE06": -14.0}, {"member": "Ta", "r²SCAN+rVV10": -5.6, "PBEsol": -31.4, "LDA": -21.5, "HSE06": -32.4}, {"member": "V", "r²SCAN+rVV10": -12.9, "PBEsol": -35.2, "LDA": -26.9, "HSE06": -35.0}], "agreement": {"margin": 1.5, "all methods": {"on_each_member's_sign": {"agree": 2, "disagree": 2}, "on_each_pair's_order": {"agree": 3, "disagree": 3}}, "PBEsol against r²SCAN+rVV10": {"on_each_member's_sign": {"agree": 2, "disagree": 2}, "on_each_pair's_order": {"agree": 6, "disagree": 0}, "mean_difference": -26.8, "mean_absolute_difference_as_percent_of_the_mean_size": 324.2, "mean_absolute_difference_in_changes_between_members_as_percent_of_their_mean_size": 40.1}, "LDA against r²SCAN+rVV10": {"on_each_member's_sign": {"agree": 2, "disagree": 2}, "on_each_pair's_order": {"agree": 4, "disagree": 2}, "mean_difference": -22.9, "mean_absolute_difference_as_percent_of_the_mean_size": 277.9, "mean_absolute_difference_in_changes_between_members_as_percent_of_their_mean_size": 124.5}, "HSE06 against r²SCAN+rVV10": {"on_each_member's_sign": {"agree": 2, "disagree": 2}, "on_each_pair's_order": {"agree": 5, "disagree": 1}, "mean_difference": -19.9, "mean_absolute_difference_as_percent_of_the_mean_size": 240.6, "mean_absolute_difference_in_changes_between_members_as_percent_of_their_mean_size": 79.7}}}]}